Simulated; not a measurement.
{"property": "energy of a planar fault", "host": "GaP", "host_structure": "zinc-blende", "fault": "intrinsic stacking fault on (1 1 1)", "condition": "−2% of biaxial strain", "series": ["The intrinsic stacking fault on (1 1 1) in zinc-blende GaP, by biaxial strain"], "definition": "The energy is the excess over the perfect crystal, for each unit of the fault's area. The strain lies in the fault's plane, and the crystal is free along the normal.", "method": "r²SCAN in our DFT code, with plane waves and PAW, in a periodic cell of 28 atoms with no vacuum, and one fault in its 44 Å. The stacking defines the structure, so none was searched for. The atoms and the cell relaxed along the normal, keeping the threefold symmetry. The plane waves faded out smoothly about a cutoff of 360 eV, with Gaussian smearing of 0.01 eV, and energies are taken to zero width. It was relaxed on 7×7×1 k-points, and its energy is on 12×12×1. Our DFT code's search for lower electronic states ran on each final structure, and included magnetic ones. HSE06, PBEsol and LDA repeated it as single points on r²SCAN's structures, at 300, 300 and 300 eV. The structures were scaled by 0.998 for PBEsol and 0.989 for LDA, which brings the pure host to that functional's own volume. HSE06 took the coarser mesh, and its energies add r²SCAN's change from that to the finer one. TASK gave band edges alone. As one of a random few per cent, r²SCAN's single points were repeated in VASP 6.6.1, at 520 eV and from our DFT code's moments, on the coarser mesh and with our DFT code's change to the finer one added. There is no spin–orbit coupling, and no vibration or temperature. Neighbours are listed out to 2.88 Å, or to 1.22 times the nearest one's distance if that is more.", "known_errors": "Against measured intrinsic, I2 and single Shockley faults in 20 semiconductors, the median error was 10% (6 mJ/m²) in r²SCAN, 11% in HSE06, 18% in PBEsol and 29% in LDA. r²SCAN missed by a factor of 1.7 to 4.6 in ZnO, where it was low, and in GaN, InN, BeO, ZnS and ZnSe, where it was high. Other stackings' energies weren't checked. Cells half as long again moved 14 faults' energies by 1.2 mJ/m² (0.5%) on average, and at most by 9 (2.5%). The effect of strain or of carriers hasn't been checked against measurements.", "fault_energy_mJ_per_m2": {"r2SCAN": 30.4, "HSE06": 24.8, "PBEsol": 22.2, "LDA": 22.9, "r2SCAN in VASP": 30.3}, "agreement": "The methods agree on the sign. They span 8.2, or 31% of their mean size.", "band_edges": {"about": "These are one-electron levels of the repeated cell, with no exciton. Each shift is from the perfect crystal's edge, aligned by the atoms' potentials midway between faults, and a narrowing over the gap means that the bands overlap. r²SCAN looked for the edges at the crystal's valleys and along lines of the plane's zone, and the other functionals took its best k-points, which are in the cell's first two reciprocal vectors. A share is a level's within 4 Å of a fault's middle, where 21% of the atoms lie. A level that the fault binds weakly or repels depends on the faults' spacing, and on the field that their steps of potential leave between them. A shift away from the gap comes from the repetition, and a lone fault has none. Against 12 measured falls of an exciton's energy at stacking faults, HSE06's narrowing had a median error of 23% (0.03 eV). It was within 15% for six of seven faults in 4H-SiC and 78% too large for the (4,1) fault, and 31 to 52% too small in GaN, ZnO and GaAs. Other boundaries' levels weren't checked. Cells half as long again moved five narrowings by 0.02 eV (14%) on average, and more than doubled 3C-SiC's, which is polar.", "HSE06": {"perfect_gap_eV": 2.064, "narrowing_eV": 0.0, "last_filled_level": {"shift_eV": 0.024, "share_near_a_fault": 0.45, "k_in_the_plane": [0.0, 0.0]}, "first_empty_level": {"shift_eV": 0.024, "share_near_a_fault": 0.17, "k_in_the_plane": [0.45, 0.0]}}, "r2SCAN": {"perfect_gap_eV": 1.659, "narrowing_eV": 0.006, "last_filled_level": {"shift_eV": 0.022, "share_near_a_fault": 0.43, "k_in_the_plane": [0.0, 0.0]}, "first_empty_level": {"shift_eV": 0.015, "share_near_a_fault": 0.2, "k_in_the_plane": [0.45, 0.0]}}, "TASK": {"perfect_gap_eV": 2.169, "narrowing_eV": -0.005, "last_filled_level": {"shift_eV": 0.019, "share_near_a_fault": 0.4, "k_in_the_plane": [0.0, 0.0]}, "first_empty_level": {"shift_eV": 0.024, "share_near_a_fault": 0.17, "k_in_the_plane": [0.431, 0.0]}}, "agreement_on_the_narrowing": "Every method is within 0.01 of zero."}, "rise_in_an_electron's_potential_energy_across_the_fault_towards_the_cation_face_eV": {"r2SCAN": -0.018, "HSE06": -0.01, "PBEsol": -0.021, "LDA": -0.027}, "at_the_fault_r2SCAN": {"energy_for_each_cell_of_the_plane_meV": 23.5, "area_of_that_cell_ang2": 12.36, "on_the_coarser_mesh_mJ_per_m2": 30.8, "expansion_along_the_normal_ang": 0.024, "layers_by_cubic_or_hexagonal_stacking": "cccccchhcccccc", "nearest_inequivalent_atoms": [{"element": "P", "height_ang": -3.6, "stacking": "cubic", "neighbours_ang": "3 Ga at 2.331, 1 Ga at 2.355", "bader_charge_e": -0.93}, {"element": "Ga", "height_ang": -2.78, "stacking": "hexagonal", "neighbours_ang": "3 P at 2.331, 1 P at 2.365", "bader_charge_e": 0.92}, {"element": "P", "height_ang": -0.41, "stacking": "hexagonal", "neighbours_ang": "3 Ga at 2.332, 1 Ga at 2.365", "bader_charge_e": -0.93}, {"element": "Ga", "height_ang": 0.41, "stacking": "hexagonal", "neighbours_ang": "3 P at 2.332, 1 P at 2.364", "bader_charge_e": 0.93}, {"element": "P", "height_ang": 2.78, "stacking": "hexagonal", "neighbours_ang": "3 Ga at 2.331, 1 Ga at 2.364", "bader_charge_e": -0.93}, {"element": "Ga", "height_ang": 3.6, "stacking": "cubic", "neighbours_ang": "3 P at 2.331, 1 P at 2.354", "bader_charge_e": 0.93}]}, "perfect_crystal_r2SCAN": {"space_group": "F-43m (216)", "unstrained_cell_to_which_the_indices_refer": {"a_ang": 5.452, "b_ang": 5.452, "c_ang": 5.452, "alpha": 90.0, "beta": 90.0, "gamma": 90.0}, "bulk_modulus_at_fixed_shape_and_sites_GPa": 88, "unstrained_gap_eV": 1.85, "stress_xx_yy_zz_GPa_tension_positive": [-4.5, -4.5, 0.0], "atoms": [{"element": "P", "neighbours_ang": "3 Ga at 2.330, 1 Ga at 2.356", "bader_charge_e": -0.92}, {"element": "Ga", "neighbours_ang": "3 P at 2.330, 1 P at 2.356", "bader_charge_e": 0.92}]}, "structure_r2SCAN": {"space_group": "P3m1 (156)", "cell_ang": [[3.778, 0.0, 0.0], [1.889, 3.272, 0.0], [0.0, 0.0, 44.48]], "atoms_ang": ["Ga 0.000 0.000 -0.012", "P 0.000 0.000 2.344", "Ga 3.778 2.181 3.163", "P 3.778 2.181 5.519", "Ga 1.889 1.091 6.339", "P 1.889 1.091 8.694", "Ga 0.000 0.000 9.514", "P 0.000 0.000 11.870", "Ga 3.778 2.181 12.689", "P 3.778 2.181 15.045", "Ga 1.889 1.091 15.865", "P 1.889 1.091 18.219", "Ga 0.000 0.000 19.043", "P 0.000 0.000 21.407", "Ga 1.889 1.091 22.232", "P 1.889 1.091 24.596", "Ga 0.000 0.000 25.417", "P 0.000 0.000 27.771", "Ga 3.778 2.181 28.591", "P 3.778 2.181 30.946", "Ga 1.889 1.091 31.766", "P 1.889 1.091 34.122", "Ga 0.000 0.000 34.941", "P 0.000 0.000 37.297", "Ga 3.778 2.181 38.117", "P 3.778 2.181 40.473", "Ga 1.889 1.091 41.292", "P 1.889 1.091 43.648"]}, "run_times": ["r²SCAN relaxation of the perfect crystal, in our DFT code (2 atoms): 7 s on 8 vCPUs (AMD EPYC).", "r²SCAN relaxation of a fault, with single points of it and of the perfect crystal, in our DFT code (28 atoms): 147 s on 16 vCPUs (Intel Xeon).", "HSE06 single points on r²SCAN's structures, in our DFT code (28 atoms): 473 s on 16 vCPUs (Intel Xeon).", "PBEsol search for the perfect crystal's volume, in our DFT code (2 atoms): 5 s on 8 vCPUs (AMD EPYC).", "PBEsol single points on r²SCAN's structures, in our DFT code (28 atoms): 78 s on 16 vCPUs (Intel Xeon).", "LDA search for the perfect crystal's volume, in our DFT code (2 atoms): 5 s on 8 vCPUs (AMD EPYC).", "LDA single points on r²SCAN's structures, in our DFT code (28 atoms): 113 s on 16 vCPUs (Intel Xeon).", "TASK single points on r²SCAN's structures, in our DFT code (28 atoms): 242 s on 16 vCPUs (Intel Xeon)."]}